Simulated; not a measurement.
{"formula": "C5H5CuN3O6", "space_group": "C2/c", "property": "Bader charges", "method": {"name": "r²SCAN+rVV10, with Bader's analysis of the density", "program": "our DFT code", "known_error": "In our tests on over 100 crystals, our DFT code's and VASP's mean charges of an element differed by 0.01 e in the median, and by about 0.3 e at most, in perchlorates, where our DFT code's match a calculation with all the electrons."}, "notes": ["Sites are numbered by element in the order of the structure's list, and are given only where an element's atoms differ by 0.05 e or more.", "A Bader charge is not an oxidation state: in a salt it's usually smaller, and in an alloy it also counts how the atoms share the space.", "Our own script averages the atoms' charges, and gives any maximum of the density on a bond between two like atoms of a non-metal or metalloid to those atoms.", "The remaining notes are on the crystal's structure and ground state.", "Without a U, the gap in r²SCAN+rVV10 of a compound with moments on an open d shell can be several times too narrow.", "r²SCAN+rVV10 can choose the wrong magnetic order, or give one to a crystal that really has none."], "caution": "The crystal's structure or ground state is in some doubt; see the notes after the results.", "values": {"mean_charges_e": {"Cu": 1.21, "C": 0.83, "O": -0.89, "N": -0.57, "H": 0.35}, "charges_of_unlike_sites_e": {"C1": 0.61, "C2": 0.58, "C3": 0.58, "C4": 0.59, "C5": 1.78, "O1": -0.53, "O2": -0.52, "O3": -0.6, "O4": -1.21, "O5": -1.24, "O6": -1.26, "N1": 0.88, "N2": -1.3, "N3": -1.3, "H1": 0.17, "H2": 0.16, "H3": 0.15, "H4": 0.63, "H5": 0.63}, "mean_basin_volumes_Å3": {"Cu": 10.0, "C": 8.1, "O": 16.4, "N": 10.1, "H": 4.2}}, "structure": {"cell": {"a": 20.309, "b": 6.21, "c": 13.231, "beta": 100.37}, "sites": [["Cu", "8f", 0.1367, 0.0649, 0.1525], ["C", "8f", 0.1062, 0.1977, 0.933], ["C", "8f", 0.1074, 0.1623, 0.8298], ["C", "8f", 0.1513, 0.138, 0.4713], ["C", "8f", 0.1517, 0.1756, 0.3683], ["C", "8f", 0.1794, 0.291, 0.5559], ["O", "8f", 0.0068, 0.1129, 0.1262], ["O", "8f", 0.013, 0.4559, 0.3649], ["O", "8f", 0.0892, 0.3427, 0.15], ["O", "8f", 0.1746, 0.2255, 0.6462], ["O", "8f", 0.2058, 0.4605, 0.5353], ["O", "8f", 0.2355, 0.2137, 0.1734], ["N", "8f", 0.0253, 0.3027, 0.1367], ["N", "8f", 0.1288, 0.0482, 0.0022], ["N", "8f", 0.1307, 0.0231, 0.2988], ["H", "8f", 0.0876, 0.3463, 0.9595], ["H", "8f", 0.0901, 0.2833, 0.772], ["H", "8f", 0.1703, 0.3257, 0.3424], ["H", "8f", 0.231, 0.3468, 0.1326], ["H", "8f", 0.2346, 0.2607, 0.7614]], "relaxed_in": "r²SCAN+rVV10", "starting_structure": "a measured one from the Crystallography Open Database"}, "ground_state": {"method": "r²SCAN+rVV10", "program": "our DFT code", "energy_above_hull_meV_per_atom": 372, "magnetic_order": "antiferromagnetic", "kind_of_order_is_decided_in_this_method": false}, "notes_on_the_results": {"notes": ["The basins leave out 2% of the cell, where the density is under 0.001 electrons per bohr³.", "The remaining notes are on the crystal's structure and ground state.", "Its volume ends 6% smaller than in the measured structure from which it began. The calculation leaves out thermal and zero-point expansion.", "The magnetic order is undecided, since the lowest states are too close to rank with confidence."]}, "run_times": {"this_property": ["Our DFT code, r²SCAN+rVV10 single point with Bader charges (80 atoms, 60 k-points, spin-polarised): 3.8 min on 16 vCPUs (AMD EPYC)."]}}